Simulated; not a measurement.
{"step": "Hf(NH)Cl3* → HfCl3* + NH*", "face": "HfN(100)", "about": "Part of a network of reactions for the thermal atomic layer deposition of HfN on itself. The slab was cut from the crystal at rev-vdW-DF2's lattice (a = 4.529 Å), and is 6.9 Å thick, with its lowest 50% of atoms held and Hf and N outermost. In rev-vdW-DF2 it had the lowest surface energy of 6 endings with the film's own formula, of 6 low-index faces that aren't polar, each in its smallest cell. In rev-vdW-DF2's tests of this slab with Cl, CO and an adatom, a finer k-mesh than the energies' moved an energy of adsorption by up to 0.02 eV (1.1%), a wider cell (where the site was the same) by 0.01 eV (0.6%), and more held layers by 0.07 eV (3.0%), where the percentages are of those energies' mean size. Its low work function can bring the program's warning of density in the vacuum, but 7.5 Å more vacuum moved the energies of NH₃, NH₂ and Br by at most 0.001 eV (0.1% of their binding). Vibrations are taken on a rigid slab, so by the reduced mass the stretch of a bond to one of its N, other than H's, can be a quarter or more too low.", "method": "Plane-wave PAW DFT in our DFT code. rev-vdW-DF2 made the structures and vibrations, from starts that learned potentials proposed, and r²SCAN+rVV10, optB88-vdW and RPBE are single points on those structures. optB88-vdW is close kin to rev-vdW-DF2, so their agreement shows little, and RPBE has no dispersion, so it binds large fragments too weakly. A star marks what is adsorbed. Each fragment is alone in its cell on a clean face, where a film that grows is crowded and rough. Energies are electronic, with no zero-point energy unless they say so. The slab is Hf40N40, with its lowest 40 atoms held, in a cell of 1.03 nm² by 25 Å, with a dipole correction. Its k-mesh is 2×2 shifted for structures and 3×3 for energies, which are extrapolated from a Gaussian smearing of 0.2 eV. Each energy had a search for lower electronic states. rev-vdW-DF2's also tested for a magnet, and the other methods have spin only where it found one. Wavenumbers are with the slab held still, so by the reduced mass the stretch of a bond to one of its atoms is too low, by up to about half where that atom is much the lighter. Reactants and products are each at their lowest found, and apart, from runs that aren't among those timed here. Atoms count as bonded within 1.22 times the sum of their covalent radii plus 0.1 Å, and hollows of different stacking aren't told apart.", "search": "The learned potential PET-MAD began 18 scans and 40 guesses with the bonds half made, and refined the lowest, which it also tried at 24 other places. Another learned potential climbed from 32 copies of the lowest tops. DFT tried 2 of the lowest paths, and a lower one may exist. Moves between sites and conformers are taken to be faster than the step. One calculator jumped between all these structures, which is the likely cause of any warning on its trajectory's energy.", "known_errors": ["Against 15 barriers of small molecules on Ru, Rh, Ir and NiAl, derived from measurements (three are those of functionals that match molecular beams, one of them RPBE), the mean absolute error was 0.41 eV (46% of the mean size) in rev-vdW-DF2, 0.50 (55%) in r²SCAN+rVV10, 0.35 (39%) in optB88-vdW and 0.16 (18%) in RPBE. On average rev-vdW-DF2 put the 7 from the gas 0.56 eV (77%) too low, the 5 splittings on the surface 0.29 eV (31%) too low and the 3 recombinations 0.28 eV (22%) too high. In rev-vdW-DF2, 29 differences between them of over 0.2 eV (0.87 on average) were 58% off, and 86% had the right sign. So rev-vdW-DF2 missed our pass mark (0.2 eV and 25%, with differences under 50% off and 85% right in sign). RPBE met it. Trends between faces are barely tested. No measured case had a halogen, a precursor or a large ligand, or was on Mo or a silicide.", "In all 26 whole reactions that were checked against tabulated enthalpies (of metal halides, carbonyls and RuO₄), all four methods put the way from the gaseous precursor to the film too far uphill, by a mean 1.6 to 1.9 eV a molecule (47% to 57% of the mean size). Their spread doesn't show this error, and how it's shared among the steps is unknown.", "A random 162 steps were searched again on PET-MAD alone, about three times as hard and from another seed. In rev-vdW-DF2 its top was over 0.1 eV lower (about 14% of a typical barrier) in 24, and that much higher in 11. Only 10 of the lower ones were converged saddles that lead to the products, and those were at most 0.5 eV lower.", "As a test of the program alone, VASP made r²SCAN+rVV10 single points on the same structures for 1099 steps of smaller fragments without spin. Its barriers differed from our DFT code's by a mean 0.004 eV (0.6% of their mean size), and by at most 0.03."], "outcome": "On the lowest proposed path DFT couldn't converge this step's saddle, so the barrier is only an estimate, which may be too high or too low. The top is no stationary point: DFT relaxed it with its reacting coordinates held where PET-MAD's path was highest, and with springs on any other bond within the adsorbate that was about to part. ", "reaction_energy_eV": {"rev-vdW-DF2": 2.31, "r²SCAN+rVV10": 2.22, "optB88-vdW": 2.23, "RPBE": 2.02, "range": "0.29 eV, 13% of their mean size (0.09 eV without RPBE)", "signs": "agree"}, "in_rev-vdW-DF2": {"apart": {"Hf(NH)Cl3*": "Hf to 4 Hf and 1 N; Cl to 1 Hf (×3); N to 1 Hf", "HfCl3*": "Hf to 4 Hf and 1 N; Cl to 1 Hf (×3)", "NH*": "N to 1 Hf"}, "at_the_top": {"bonds_to_the_slab_Å": {"Hf1–N(s)": [2.14], "Hf1–Hf(s)": [3.07, 3.1, 3.17, 3.22], "Cl2–Hf(s)": [2.64], "Cl3–Hf(s)": [2.65], "Cl4–Hf(s)": [2.6], "N5–Hf(s)": [2.16, 2.19]}, "own_bonds_Å": {"Hf1–Cl2": 2.46, "Hf1–Cl3": 2.5, "Hf1–Cl4": 2.48, "N5–H6": 1.03}, "bader_charge_e": -1.53, "bader_charges_e": {"Hf1": 1.66, "Cl2": -0.7, "Cl3": -0.72, "Cl4": -0.69, "N5": -1.36, "H6": 0.28}, "work_function_eV": {"clean": 2.87, "with_it": 3.48}, "d_band_centre_of_the_bonded_atoms_when_clean_eV": 1.44, "largest_move_of_a_slab_atom_Å": 0.32, "wavenumbers_cm-1": "40 62 79 96 113 154 164 168 189 226 269 277 287 293 476 621 767 3274", "structure_Å": "Hf1 0.00 0.00 2.14; Cl2 2.14 -1.12 2.59; Cl3 -2.27 0.90 2.65; Cl4 0.95 2.24 2.61; N5 -0.60 -3.34 1.70; H6 -1.41 -3.59 2.28; Hf(s) 0.91 2.17 0.01; Hf(s) 1.96 -0.91 -0.03; Hf(s) -2.16 1.08 0.01; Hf(s) -1.12 -2.01 0.07; N(s) -0.11 0.08 0.00; Hf(s) -0.13 -4.82 0.15"}}, "notes": ["Another path has a saddle in rev-vdW-DF2, at +0.68 eV from this top."], "run_times": ["a search for a fragment's poses with the learned potential PET-MAD (86 atoms): 547 s on 16 vCPUs (AMD EPYC).", "a search for a step's saddles with the learned potential PET-MAD (86 atoms): 1,146 s on 16 vCPUs (Intel Xeon).", "rev-vdW-DF2 search for a saddle and its ends in our DFT code, with the learned potential PET-MAD choosing the steps (86 atoms): 3,717 s on 16 vCPUs (Intel Xeon).", "rev-vdW-DF2 relaxation of a slab in our DFT code (80 atoms): 41 s on 16 vCPUs (AMD EPYC).", "rev-vdW-DF2 single point on a slab in our DFT code, with a search for lower electronic states, 3 runs (80 to 86 atoms): 50 to 1,325 s each on 16 vCPUs (AMD EPYC, Intel Xeon).", "r²SCAN+rVV10 single point on a slab in our DFT code, with a search for lower electronic states, 2 runs (80 to 86 atoms): 185 to 346 s each on 16 vCPUs (AMD EPYC).", "optB88-vdW single point on a slab in our DFT code, with a search for lower electronic states, 2 runs (80 to 86 atoms): 68 to 159 s each on 16 vCPUs (AMD EPYC, Intel Xeon).", "RPBE single point on a slab in our DFT code, with a search for lower electronic states, 2 runs (80 to 86 atoms): 60 to 78 s each on 16 vCPUs (AMD EPYC, Intel Xeon).", "searches for saddles and their ends with a learned potential, and not DFT (86 atoms): 35 s on one shared H100.", "rev-vdW-DF2 force constants of an adsorbate by finite differences in our DFT code (86 atoms): 666 s on 16 vCPUs (AMD EPYC)."]}